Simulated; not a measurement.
{"material": "amorphous Si₆₄Al₂₅B₆P₅ oxide", "family": "silicate glasses and oxynitrides", "design": {"base": "Si", "second": "Al", "second_percent": 25, "third": "B", "third_percent": 6, "fourth": "P", "fourth_percent": 5, "nitrogen": 0}, "nominal_atomic_percent": {"Al": 8.71, "B": 2.09, "O": 65.16, "P": 1.74, "Si": 22.3}, "method": "One cell of this glass, which learned potentials quenched from the melt and DFT then relaxed. One cell's values scatter about the glass's. Springs kept the hot anions from pairing. So fast a quench leaves more disorder than a real glass has, and the composition may really crystallise or unmix. VASP then calculated the cells in r²SCAN+rVV10 at one k-point, without spin. A cell counts as relaxed if no force is over 0.15 eV/Å. A learned potential proposes how the ions follow a strain or a field, and directions in which it slides are pinned. That can leave one cell's modulus a fifth too high. The moduli are Voigt's averages, an upper bound. Neighbours are counted within 1.32 times the cation's usual distance to its three nearest anions, and their means are over the cations. The mean bond length averages each kind of bond's median. The formation energy is from the elements' crystals and molecules, whose runs had their own cutoff and k-meshes, with no correction. The electrons' responses are plain r²SCAN's. The spectrum is of independent electrons on a finer mesh, with the empty bands raised by HSE06's shift. Tauc's line is fitted where α is 30,000 to 200,000 per cm, and no gap is given where it ends well below the cells' lowest transitions. The index is at 633 nm, from ε∞ in a finite field, with that spectrum's dispersion.", "check_against_measurements": {"summary": "Against measurements on dense films and bulk glasses of oxides and oxynitrides, this method's mean error, and its root-mean-square error in a change, were: density 1% low and 5% (45 cases); Young's modulus 18% low and 21% (29 cases); index 1% high and 3% (34 cases); dielectric constant κ 3% low and 37% (76 cases); Tauc gap 13% low and 23% (31 cases, and 1 with no value). Over amorphous materials of all sorts, they were 1% high and 2% for 50 bond lengths, and 1% high and 13% for 53 coordination numbers. No formation energy or thermal conductivity was compared.", "properties": {"density": {"bar": "met", "least_change_taken_as_resolved": "12%"}, "Young's modulus": {"bar": "missed, with an error in a change of 21% (23% among films), against a bar of 11% and 64% for predicting no change", "least_change_taken_as_resolved": "26%"}, "refractive index": {"bar": "missed, with an error in a change of 4.1% among films, against a bar of 3.5% and 19% for predicting no change", "least_change_taken_as_resolved": "7%"}, "dielectric constant κ": {"bar": "missed, with an error in a change of 37% (45% among films), against a bar of 15% and 90% for predicting no change", "least_change_taken_as_resolved": "57%"}, "Tauc gap": {"bar": "missed, with an error in a change of 23%, against a bar of 9% and 39% for predicting no change", "least_change_taken_as_resolved": "26%"}, "mean bond length": {"bar": "missed, with an error in a change of 2.7% among films, against a bar of 2% and 22% for predicting no change", "least_change_taken_as_resolved": "4%"}, "mean coordination number": {"bar": "missed, with an error in a change of 13% (15% among films), against a bar of 10% and 69% for predicting no change", "least_change_taken_as_resolved": "17%"}}}, "doubts": [], "atoms_in_the_cell": {"Al": 8, "B": 2, "O": 64, "P": 2, "Si": 22}, "density_g_per_cm3": 2.342, "youngs_modulus_gpa": 66.624, "mean_coordination": 4.0, "mean_bond_length_angstrom": 1.64, "formation_energy_ev_per_atom": -2.914, "static_dielectric_constant": 4.441, "refractive_index": 1.494, "tauc_gap_ev": 6.939, "bulk_modulus_gpa": 43.777, "shear_modulus_gpa": 26.728, "electronic_dielectric_constant": 2.208, "hse06_gap_between_levels_at_gamma_ev": 6.241, "failures": [], "structure_from_the_learned_potential": {"cubic_cell_side_angstrom": 11.139, "positions_angstrom": {"Al": [[6.714, 0.6, 2.975], [5.095, 6.243, 7.385], [8.065, 2.129, 1.306], [6.826, 8.1, 9.396], [8.809, 3.416, 9.766], [3.008, 2.802, 6.121], [9.917, 1.427, 3.155], [6.766, 0.734, 10.655]], "B": [[0.384, 11.086, 10.061], [9.106, 7.642, 0.142]], "O": [[4.06, 3.115, 1.43], [4.533, 3.472, 5.642], [6.554, 10.302, 3.89], [5.509, 8.274, 10.522], [5.765, 5.714, 5.535], [10.476, 3.31, 10.296], [8.746, 10.766, 7.679], [2.363, 2.617, 4.472], [10.583, 4.506, 6.422], [10.994, 1.787, 4.471], [5.47, 5.718, 11.07], [5.391, 4.275, 3.238], [5.195, 1.169, 9.997], [8.873, 6.714, 1.168], [10.192, 8.475, 0.286], [6.614, 3.235, 1.426], [3.996, 5.053, 7.986], [3.479, 5.548, 4.266], [1.435, 7.427, 0.102], [8.259, 8.472, 2.937], [1.86, 4.077, 6.764], [4.238, 7.608, 6.87], [0.838, 6.39, 7.358], [3.869, 10.095, 5.759], [8.194, 5.454, 6.033], [1.185, 9.432, 1.7], [0.245, 0.862, 11.043], [2.071, 9.284, 7.046], [10.502, 8.726, 8.351], [0.967, 9.881, 10.298], [1.698, 6.688, 2.653], [7.007, 0.58, 1.236], [10.389, 11.023, 2.566], [8.685, 3.674, 8.03], [9.542, 6.25, 8.071], [6.828, 8.923, 7.861], [2.578, 5.178, 0.745], [8.859, 9.838, 5.0], [4.089, 2.389, 7.867], [9.945, 2.383, 1.55], [3.192, 3.451, 10.062], [1.417, 2.887, 0.857], [5.36, 1.763, 3.071], [8.268, 7.748, 10.259], [3.511, 0.004, 8.217], [2.58, 7.897, 4.825], [6.297, 7.301, 1.792], [7.942, 4.82, 10.349], [6.121, 0.428, 7.654], [8.175, 1.641, 3.147], [1.665, 0.043, 3.68], [7.705, 5.953, 3.519], [10.913, 10.343, 6.344], [5.771, 3.808, 9.343], [10.218, 7.772, 5.979], [7.082, 7.895, 5.168], [6.361, 6.344, 8.668], [2.087, 0.991, 6.214], [0.144, 9.063, 4.035], [3.822, 7.394, 1.246], [11.052, 0.198, 8.794], [7.274, 10.482, 9.789], [1.032, 5.695, 4.979], [8.04, 2.042, 10.615]], "P": [[0.845, 5.133, 6.409], [5.366, 3.056, 2.267]], "Si": [[4.745, 4.678, 4.673], [2.206, 6.503, 4.147], [3.271, 8.589, 6.104], [7.799, 7.06, 2.298], [10.281, 10.296, 7.838], [2.794, 10.745, 6.834], [7.606, 9.165, 4.246], [9.166, 4.918, 7.201], [10.325, 9.251, 5.293], [4.801, 0.946, 8.473], [10.566, 7.36, 7.507], [6.469, 5.167, 9.914], [0.616, 8.81, 0.315], [4.233, 3.739, 8.86], [5.27, 7.225, 0.552], [7.278, 6.301, 5.036], [0.556, 10.204, 2.951], [2.381, 6.695, 1.176], [1.398, 1.361, 4.586], [11.087, 2.405, 0.311], [7.232, 10.444, 8.173], [2.797, 3.633, 0.479]]}}, "structure_relaxed_by_dft": {"cubic_cell_side_angstrom": 11.124, "positions_angstrom": {"Al": [[6.691, 0.589, 2.975], [5.099, 6.235, 7.365], [8.058, 2.116, 1.314], [6.823, 8.086, 9.366], [8.8, 3.417, 9.766], [2.996, 2.797, 6.128], [9.893, 1.423, 3.168], [6.77, 0.734, 10.64]], "B": [[0.393, 11.079, 10.038], [9.104, 7.646, 0.132]], "O": [[4.068, 3.127, 1.42], [4.521, 3.461, 5.634], [6.523, 10.279, 3.894], [5.503, 8.263, 10.488], [5.752, 5.704, 5.526], [10.464, 3.323, 10.297], [8.739, 10.77, 7.645], [2.343, 2.611, 4.479], [10.57, 4.501, 6.428], [10.957, 1.762, 4.498], [5.446, 5.709, 11.04], [5.387, 4.268, 3.234], [5.197, 1.165, 9.988], [8.883, 6.713, 1.164], [10.184, 8.491, 0.274], [6.614, 3.232, 1.426], [3.998, 5.055, 7.975], [3.47, 5.544, 4.251], [1.434, 7.419, 0.086], [8.245, 8.463, 2.932], [1.86, 4.082, 6.769], [4.241, 7.599, 6.857], [0.834, 6.381, 7.363], [3.863, 10.085, 5.757], [8.177, 5.434, 6.027], [1.195, 9.431, 1.686], [0.228, 0.863, 11.025], [2.067, 9.263, 7.056], [10.481, 8.726, 8.338], [0.987, 9.877, 10.27], [1.682, 6.683, 2.646], [6.989, 0.568, 1.236], [10.372, 11.011, 2.563], [8.668, 3.654, 8.029], [9.519, 6.238, 8.066], [6.833, 8.914, 7.835], [2.574, 5.172, 0.742], [8.842, 9.825, 4.992], [4.077, 2.385, 7.854], [9.931, 2.373, 1.562], [3.189, 3.444, 10.047], [1.426, 2.87, 0.865], [5.346, 1.764, 3.058], [8.257, 7.745, 10.238], [3.508, 11.121, 8.223], [2.565, 7.89, 4.822], [6.296, 7.29, 1.774], [7.932, 4.818, 10.347], [6.109, 0.431, 7.631], [8.152, 1.626, 3.146], [1.657, 0.032, 3.693], [7.702, 5.94, 3.506], [10.91, 10.322, 6.317], [5.771, 3.795, 9.323], [10.198, 7.753, 5.971], [7.074, 7.875, 5.162], [6.366, 6.333, 8.647], [2.076, 0.982, 6.224], [0.133, 9.03, 4.011], [3.814, 7.389, 1.243], [11.047, 0.207, 8.768], [7.278, 10.474, 9.762], [1.026, 5.689, 4.986], [8.038, 2.038, 10.61]], "P": [[0.842, 5.129, 6.413], [5.364, 3.058, 2.26]], "Si": [[4.729, 4.669, 4.666], [2.191, 6.496, 4.142], [3.263, 8.576, 6.1], [7.798, 7.05, 2.287], [10.272, 10.294, 7.811], [2.789, 10.727, 6.84], [7.587, 9.149, 4.243], [9.145, 4.902, 7.199], [10.308, 9.227, 5.274], [4.794, 0.948, 8.465], [10.545, 7.35, 7.505], [6.461, 5.159, 9.896], [0.628, 8.807, 0.3], [4.229, 3.736, 8.844], [5.258, 7.22, 0.541], [7.27, 6.28, 5.024], [0.555, 10.186, 2.944], [2.372, 6.69, 1.171], [1.384, 1.348, 4.604], [11.073, 2.404, 0.322], [7.229, 10.439, 8.146], [2.798, 3.63, 0.479]]}}, "run_times": ["melt and quench on the learned potential PET-MAD-S 1.6 (with VASP's single points, to correct its pressure), 6 runs (97 to 103 atoms): 7,289 to 11,183 s each on 4 vCPUs (AMD EPYC).", "r²SCAN+rVV10 relaxation in VASP, 6 runs (97 to 103 atoms): 303 to 902 s each on 16 vCPUs (AMD EPYC, Intel Xeon).", "r²SCAN response to a field in VASP, 4 runs (97 to 103 atoms): 1,128 to 1,638 s each on 16 vCPUs (AMD EPYC).", "r²SCAN response to a field in VASP (again, by damped steps, as the Born charges had missed their sum rule), with no result: 2,712 s on 16 vCPUs (AMD EPYC).", "r²SCAN+rVV10 force constants in VASP, 4 runs (97 to 103 atoms): 414 to 672 s each on 16 vCPUs (AMD EPYC, Intel Xeon).", "r²SCAN+rVV10 elastic constants in VASP, 5 runs (98 to 103 atoms): 792 to 1,443 s each on 16 vCPUs (AMD EPYC, Intel Xeon).", "HSE06 levels in VASP, 4 runs (97 to 103 atoms): 130 to 241 s each on 16 vCPUs (AMD EPYC).", "r²SCAN optical spectrum in VASP, 4 runs (97 to 103 atoms): 548 to 636 s each on 16 vCPUs (AMD EPYC, Intel Xeon).", "r²SCAN response to a field in VASP (again, by damped steps, as the Born charges had missed their sum rule), 3 runs (97 to 103 atoms): 1,663 to 2,708 s each on 16 vCPUs (AMD EPYC).", "r²SCAN+rVV10 elastic constants in VASP, with no result: 1,209 s on 16 vCPUs (AMD EPYC)."]}